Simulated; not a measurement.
{"material": "amorphous Sn₆₁Ga₁₈In₁₂Zn₉ oxide", "family": "amorphous oxide semiconductors", "design": {"base": "Sn", "second": "Zn", "second_percent": 9, "third": "In", "third_percent": 12, "fourth": "Ga", "fourth_percent": 18}, "nominal_atomic_percent": {"Ga": 6.52, "In": 4.35, "O": 63.77, "Sn": 22.1, "Zn": 3.26}, "method": "One cell of this glass, which learned potentials quenched from the melt and DFT then relaxed. One cell's values scatter about the glass's. Springs kept the hot anions from pairing. So fast a quench leaves more disorder than a real glass has, and the composition may really crystallise or unmix. VASP then calculated the cells in r²SCAN+rVV10 at one k-point, without spin. A cell counts as relaxed if no force is over 0.15 eV/Å. A learned potential proposes how the ions follow a strain or a field, and directions in which it slides are pinned. That can leave one cell's modulus a fifth too high. The moduli are Voigt's averages, an upper bound. Neighbours are counted within 1.32 times the cation's usual distance to its three nearest anions, and their means are over the cations. The mean bond length averages each kind of bond's median. The formation energy is from the elements' crystals and molecules, whose runs had their own cutoff and k-meshes, with no correction. The electrons' responses are plain r²SCAN's. ε∞ is from our DFT code, by perturbation theory on a 3×3×3 mesh, with the cells as VASP had relaxed them. The ions' part of κ is VASP's, with Born charges from a finite field at one k-point. The spectrum is VASP's, of independent electrons on a 3×3×3 mesh, with the empty bands raised by HSE06's shift. Tauc's line is fitted where α is 30,000 to 200,000 per cm, and no gap is given where it ends well below the cells' lowest transitions. The index is at 633 nm, from our DFT code's ε∞, with that spectrum's dispersion.", "check_against_measurements": {"summary": "Against measurements on dense films and bulk glasses of oxides and oxynitrides, this method's mean error, and its root-mean-square error in a change, were: density 1% low and 5% (45 cases); Young's modulus 18% low and 21% (29 cases); index 1% high and 3% (34 cases); dielectric constant κ 3% low and 37% (76 cases); Tauc gap 13% low and 23% (31 cases, and 1 with no value). Over amorphous materials of all sorts, they were 1% high and 2% for 50 bond lengths, and 1% high and 13% for 53 coordination numbers. No formation energy or thermal conductivity was compared. Those cases had ε∞ from VASP's finite field at one k-point, so the index and κ with our DFT code's ε∞ haven't been compared with measurements.", "properties": {"density": {"bar": "met", "least_change_taken_as_resolved": "12%"}, "Young's modulus": {"bar": "missed, with an error in a change of 21% (23% among films), against a bar of 11% and 64% for predicting no change", "least_change_taken_as_resolved": "26%"}, "refractive index": {"bar": "missed, with an error in a change of 4.1% among films, against a bar of 3.5% and 19% for predicting no change", "least_change_taken_as_resolved": "7%"}, "dielectric constant κ": {"bar": "missed, with an error in a change of 37% (45% among films), against a bar of 15% and 90% for predicting no change", "least_change_taken_as_resolved": "57%"}, "mean bond length": {"bar": "missed, with an error in a change of 2.7% among films, against a bar of 2% and 22% for predicting no change", "least_change_taken_as_resolved": "4%"}, "mean coordination number": {"bar": "missed, with an error in a change of 13% (15% among films), against a bar of 10% and 69% for predicting no change", "least_change_taken_as_resolved": "17%"}}}, "atoms_in_the_cell": {"Ga": 6, "In": 4, "O": 62, "Sn": 22, "Zn": 3}, "density_g_per_cm3": 6.56, "youngs_modulus_gpa": 133.287, "mean_coordination": 5.714, "mean_bond_length_angstrom": 2.053, "formation_energy_ev_per_atom": -1.786, "static_dielectric_constant": 16.29, "refractive_index": 2.13, "bulk_modulus_gpa": 130.652, "shear_modulus_gpa": 50.109, "electronic_dielectric_constant": 4.324, "hse06_gap_between_levels_at_gamma_ev": 2.358, "failures": [], "structure_from_the_learned_potential": {"cubic_cell_side_angstrom": 10.592, "positions_angstrom": {"Ga": [[2.048, 9.591, 1.956], [7.956, 1.288, 6.534], [6.787, 7.315, 6.792], [7.056, 9.605, 4.172], [2.678, 10.056, 8.973], [1.382, 7.731, 10.375]], "In": [[8.144, 1.778, 9.777], [4.99, 1.26, 1.161], [4.853, 4.337, 7.183], [6.423, 4.347, 10.277]], "O": [[5.291, 8.201, 10.271], [8.769, 8.473, 0.203], [8.727, 9.48, 3.082], [6.869, 2.606, 0.731], [3.47, 0.287, 2.392], [0.624, 6.92, 6.928], [2.664, 8.056, 9.094], [5.434, 10.156, 5.047], [6.455, 8.586, 2.446], [5.604, 5.441, 8.793], [7.459, 7.891, 5.149], [9.405, 1.912, 3.228], [1.825, 9.809, 7.065], [1.732, 4.091, 9.057], [6.544, 0.545, 2.496], [4.348, 3.433, 0.038], [3.794, 6.175, 0.523], [8.667, 5.083, 0.129], [5.707, 2.796, 5.659], [3.588, 8.31, 2.593], [1.089, 7.863, 1.602], [3.897, 2.582, 7.749], [5.267, 7.882, 7.6], [7.622, 8.888, 7.937], [6.488, 5.336, 6.104], [2.423, 5.247, 3.083], [8.153, 0.257, 5.075], [3.77, 0.752, 10.137], [3.856, 4.623, 5.255], [0.737, 6.929, 4.365], [9.0, 0.603, 0.717], [1.185, 2.638, 3.492], [9.122, 1.2, 7.988], [10.041, 2.762, 0.003], [10.047, 4.393, 2.728], [1.633, 9.636, 4.09], [4.276, 3.289, 2.914], [2.064, 2.679, 0.893], [10.355, 9.415, 8.734], [1.221, 5.27, 0.793], [6.488, 5.855, 1.17], [0.096, 1.227, 5.581], [1.522, 1.075, 8.78], [8.529, 2.943, 5.872], [6.596, 0.066, 10.304], [5.203, 6.14, 3.419], [3.304, 1.227, 5.161], [3.257, 5.729, 7.609], [7.355, 3.967, 3.271], [3.41, 8.071, 5.307], [1.659, 9.668, 0.059], [0.526, 0.19, 2.174], [0.042, 6.721, 9.577], [7.414, 3.446, 8.558], [10.094, 4.448, 7.985], [9.204, 6.844, 2.825], [8.22, 6.479, 7.725], [4.22, 10.259, 7.868], [1.276, 3.864, 5.715], [10.105, 8.993, 5.537], [6.481, 0.816, 7.536], [9.284, 5.256, 5.367]], "Sn": [[9.343, 7.209, 4.847], [2.848, 2.43, 9.509], [9.087, 7.887, 8.905], [10.129, 3.334, 4.646], [4.243, 6.859, 9.061], [10.104, 10.57, 4.077], [5.682, 4.368, 4.268], [0.658, 6.145, 2.543], [2.834, 3.067, 4.448], [3.136, 4.401, 1.369], [0.227, 0.344, 7.419], [5.921, 9.597, 8.731], [10.492, 4.624, 9.982], [3.71, 9.824, 4.116], [5.131, 7.318, 1.657], [0.274, 2.138, 1.715], [8.215, 5.326, 2.048], [4.785, 1.136, 6.524], [7.663, 9.755, 1.304], [8.269, 4.555, 7.073], [1.359, 5.126, 7.293], [1.49, 8.321, 5.784]], "Zn": [[3.488, 6.51, 4.222], [7.585, 2.127, 2.571], [10.336, 10.03, 0.051]]}}, "structure_relaxed_by_dft": {"cubic_cell_side_angstrom": 10.579, "positions_angstrom": {"Ga": [[2.054, 9.575, 1.953], [7.935, 1.295, 6.519], [6.777, 7.314, 6.778], [7.037, 9.597, 4.156], [2.667, 10.036, 8.969], [1.401, 7.683, 10.38]], "In": [[8.119, 1.763, 9.762], [4.981, 1.27, 1.184], [4.855, 4.335, 7.178], [6.415, 4.339, 10.258]], "O": [[5.284, 8.196, 10.26], [8.76, 8.459, 0.194], [8.734, 9.452, 3.074], [6.854, 2.602, 0.739], [3.466, 0.296, 2.403], [0.62, 6.92, 6.947], [2.659, 8.032, 9.071], [5.417, 10.145, 5.054], [6.454, 8.564, 2.447], [5.613, 5.451, 8.776], [7.436, 7.882, 5.125], [9.398, 1.908, 3.225], [1.823, 9.809, 7.052], [1.731, 4.086, 9.041], [6.535, 0.534, 2.512], [4.343, 3.455, 0.017], [3.775, 6.181, 0.521], [8.654, 5.063, 0.126], [5.721, 2.775, 5.64], [3.585, 8.303, 2.592], [1.092, 7.846, 1.621], [3.899, 2.582, 7.734], [5.254, 7.887, 7.585], [7.615, 8.885, 7.925], [6.482, 5.334, 6.088], [2.417, 5.215, 3.092], [8.137, 0.255, 5.063], [3.775, 0.754, 10.144], [3.859, 4.606, 5.249], [0.74, 6.907, 4.376], [8.985, 0.604, 0.719], [1.185, 2.625, 3.478], [9.106, 1.205, 7.979], [10.023, 2.755, 0.001], [10.038, 4.385, 2.721], [1.615, 9.623, 4.092], [4.283, 3.275, 2.892], [2.062, 2.685, 0.887], [10.348, 9.419, 8.723], [1.221, 5.274, 0.787], [6.476, 5.848, 1.166], [0.093, 1.234, 5.576], [1.52, 1.085, 8.778], [8.522, 2.948, 5.858], [6.59, 0.062, 10.297], [5.191, 6.126, 3.411], [3.291, 1.232, 5.158], [3.257, 5.722, 7.592], [7.356, 3.964, 3.274], [3.401, 8.062, 5.312], [1.669, 9.636, 0.057], [0.527, 0.182, 2.157], [0.035, 6.705, 9.571], [7.389, 3.437, 8.534], [10.078, 4.433, 7.966], [9.187, 6.834, 2.813], [8.218, 6.477, 7.709], [4.207, 10.257, 7.863], [1.273, 3.865, 5.702], [10.081, 8.978, 5.542], [6.468, 0.819, 7.54], [9.273, 5.259, 5.352]], "Sn": [[9.32, 7.206, 4.83], [2.857, 2.428, 9.494], [9.093, 7.886, 8.877], [10.116, 3.332, 4.639], [4.243, 6.854, 9.04], [10.092, 10.556, 4.071], [5.68, 4.357, 4.262], [0.658, 6.13, 2.551], [2.829, 3.066, 4.427], [3.133, 4.402, 1.361], [0.228, 0.361, 7.415], [5.913, 9.594, 8.719], [10.479, 4.613, 9.962], [3.69, 9.817, 4.123], [5.121, 7.311, 1.656], [0.275, 2.127, 1.705], [8.203, 5.314, 2.04], [4.777, 1.136, 6.516], [7.658, 9.736, 1.303], [8.256, 4.554, 7.059], [1.357, 5.122, 7.284], [1.479, 8.311, 5.789]], "Zn": [[3.481, 6.496, 4.232], [7.585, 2.118, 2.564], [10.329, 9.997, 0.08]]}}, "run_times": ["r²SCAN response to a field in our DFT code, 4 runs (97 to 102 atoms): 27 to 43 s each on one H100."]}